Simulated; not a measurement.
{"formula": "MgTi3Zn4", "space_group": "Pmmm", "property": "surface energy and work function", "of": {"face": "(0 0 1)", "terminations": ["MgZn, with TiZn at 2.22 Å beneath it as cut", "TiZn, with TiZn at 2.16 Å and TiZn at 4.32 Å beneath it as cut"]}, "method": {"name": "r²SCAN on a slab", "program": "dft", "known_error": "In our r²SCAN tests on four faces of Fe and Ni, work functions were 0.25 to 1.0 eV too low, and Fe's mean surface energy matched measurement; other magnets' are untested."}, "notes": ["The slab was started in the crystal's magnetic order, and no other was tried at the face.", "The surface stress is rough: in our test on one face of a metal, it went from 0.8 to 1.9 N/m with the mesh and the thickness.", "The moments are sizes, for each element's outermost atoms, however deep those lie. Each is within a sphere whose radius is about 0.4 of its atom's shortest bond, so a change in that bond at the face changes the value by that alone.", "The cut breaks 14.0 Mg–Ti (3.12 Å), 14.0 Mg–Zn (2.76 Å), 14.0 Ti–Zn (2.76 Å) and 14.0 Zn–Zn (3.12 Å) bonds per nm², for the two new faces together.", "The slab's two sides differ, so its energy and stress are their means, and any pair of numbers is in the order of the terminations.", "The slab is bare and stoichiometric. A learned potential (PET-OMat) chose its cut and starting positions, from which r²SCAN relaxed it, with its middle held. A reconstruction may have been missed, and no other thickness was tried.", "The remaining notes are on the crystal's structure and ground state.", "r²SCAN can give a metal moments that are too large, or that the real one lacks, and can choose the wrong order."], "structure": {"cell": {"a": 3.266, "b": 4.37, "c": 8.774}, "sites": [["Mg", "1a", 0, 0, 0], ["Ti", "1c", 0, 0, 0.5], ["Ti", "2r", 0, 0.5, 0.2533], ["Zn", "1f", 0.5, 0.5, 0], ["Zn", "1h", 0.5, 0.5, 0.5], ["Zn", "2s", 0.5, 0, 0.2537]], "relaxed_in": "r²SCAN", "starting_structure": "a calculated one from the Alexandria database", "slab": {"atoms": 32, "thickness_A": 17.5, "surface_cell": {"a": 3.27, "b": 8.74, "gamma": 90.0}}}, "values": {"mean_surface_energy_J_per_m2": 1.38, "work_function_eV": [3.93, 3.93], "mean_tensile_surface_stress_averaged_over_directions_N_per_m": 0.8, "outer_atoms_move_out_from_slab_middle_A": [{"Mg": 0.18, "Zn": -0.21}, {"Zn": 0.0, "Ti": -0.07}], "moment_within_spheres_of_topmost_atoms_μB": [{"Ti": 0.52}, {"Ti": 1.16}], "their_moment_within_spheres_in_the_crystal_μB": [{"Ti": 0.61}, {"Ti": 0.61}]}, "ground_state": {"method": "r²SCAN", "program": "dft", "energy_above_hull_meV_per_atom": 53, "magnetic_order": "antiferromagnetic"}, "run_times": {"this_property": ["The learned potential PET-OMat, first guess at the structure, which DFT may not use (16 atoms): 10 s on 4 vCPUs (Intel Xeon).", "The learned potential PET-OMat, screening and relaxations of candidate slabs, 3 runs (at most 96 atoms): from 43 s (1 face) to 3.5 min (12 faces) on 16 vCPUs (AMD EPYC), summing to 5.2 min.", "r²SCAN relaxation in a fixed cell, 4 runs (spin-polarised, cell with vacuum): from 77 s (32 atoms, 60 k-points, 5 steps) to 13 min (48 atoms, 24 k-points, 6 steps) on 16 vCPUs, summing to 26 min.", "r²SCAN single point, 7 runs (spin-polarised): from 43 s (16 atoms, 952 k-points) to 6.3 min (48 atoms, 51 k-points, cell with vacuum) on 16 vCPUs, summing to 15 min.", "Together these used 12 vCPU-hours.", "These runs were for 4 cuts of its faces together."]}}